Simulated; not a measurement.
{"formula": "NiPd2Cu2", "space_group": "C2/m", "property": "magnetic ground state among collinear orders", "method": {"name": "r²SCAN", "program": "dft", "known_error": "On metals of V to Ni other than oxides and halides in our tests, it told rightly whether a magnet has a net moment or is an antiferromagnet in 82 of 96, made strong magnets' net moments 14% too large on average, and gave moments to 13 of 22 that have no magnetic order. Its competing phases and elements may have used any of our builds. Put on one zero, their energies agreed within 0.13 meV per atom in nine of ten, but about one magnetic run in fifty ended in another state."}, "notes": ["The moments are spins alone, and a site's is that within a sphere whose radius is about 0.4 of its atom's shortest bond.", "Moments that are too large can reverse the polarisation's sign, as they do in iron.", "In our tests r²SCAN made most magnetic metals' net moments too large, a few by over half. A weak moment can be several times too large, and even a large one may not be real."], "caution": "Some of these results are doubtful; see the notes after them.", "values": {"magnetic_order": "ferromagnetic", "kind_of_order_is_decided_in_this_method": true, "net_moment_μB_per_formula_unit": 1.02, "magnetisation_T": 0.19, "site_moments_μB": {"Ni": 0.86, "Pd": 0.12}, "spin_polarisation_at_fermi_level_percent": -48, "list_of_orders": [{"order": "parallel spins", "energy_meV_per_magnetic_atom": 0}, {"order": "spins opposed in none of the Ni–Ni pairs at 3.72 Å, none at 4.50 Å and all at 4.60 Å", "energy_meV_per_magnetic_atom": 4.5}, {"order": "spins opposed in none of the Ni–Ni pairs at 3.72 Å, all at 4.50 Å and none at 4.60 Å", "energy_meV_per_magnetic_atom": 12.5}, {"order": "spins opposed in none of the Ni–Ni pairs at 3.72 Å, half at 4.50 Å and half at 4.60 Å", "energy_meV_per_magnetic_atom": 12.8}, {"order": "spins opposed in all of the Ni–Ni pairs at 3.72 Å, half at 4.50 Å and half at 4.60 Å", "energy_meV_per_magnetic_atom": 43}]}, "structure": {"cell": {"a": 8.193, "b": 3.719, "c": 5.786, "beta": 133.4}, "sites": [["Ni", "2a", 0, 0, 0], ["Pd", "4i", 0.4055, 0, 0.1986], ["Cu", "4i", 0.1986, 0, 0.5932]], "relaxed_in": "r²SCAN", "starting_structure": "a calculated one from the Alexandria database"}, "ground_state": {"method": "r²SCAN", "program": "dft", "energy_above_hull_meV_per_atom": 67}, "notes_on_the_results": {"notes": ["By their coarse meshes of k-points, the list's energies can be several meV off.", "The polarisation is averaged over about 0.1 eV, and is negative since it favours the minority spin.", "This is the lowest state found from nine collinear starts. The list's distances and energies, per Ni, are from rougher runs with fewer k-points, on the structure relaxed from parallel spins. With the two compared states relaxed and with the full k-points, the best other state lies 6.7 meV per Ni higher. The list leaves out further states, from +13.3 up."]}}